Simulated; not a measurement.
{"formula": "Cs3UI2Cl6", "space_group": "C2/m", "property": "effective masses", "method": {"name": "r²SCAN+U without spin–orbit coupling or phonons, as the bare bands' conductivity masses, averaged over each edge's carriers at 300 K", "program": "The DFT code and BoltzTraP2 26.3.1"}, "notes": ["A carrier's mass is the harmonic mean over directions.", "The distance to the next band is the least at one k-point, among the states within 0.1 eV of the edge.", "A density-of-states mass is that of one band with both spins which would hold as many carriers.", "The moments are held in their order, which a real crystal may have lost at 300 K. Another order, even of nearly the same energy, can halve or double a heavy mass.", "Values are capped at 50 mₑ. A heavier mass is only rough, and the interpolation's noise can make it far too light.", "These masses can depend strongly on the U, and with the same U two codes differed by a quarter in one of our tests. Real carriers in such a crystal may hop as small polarons, which are left out.", "In reality an actinide's 5f bands are much changed by spin–orbit coupling and by correlation, which are left out, so the figures for any edge that is made of them are only a rough guide.", "Coordinates of k are in the reciprocal axes of the conventional cell.", "The remaining notes are on the crystal's structure and ground state.", "The ground state's moments on uranium are the spins alone, without the orbital moments that spin–orbit coupling brings. The real moments on uranium, and their order, may be quite different, or they may vanish.", "The ground state's two gaps alone don't show whether spin–orbit coupling has inverted the bands.", "In our tests on UO₂, CeO₂ and CeF₃, the gap in r²SCAN+U was about 1 to 3 eV too narrow (against the measured gaps in Chen and Kaltsoyannis, J. Phys. Chem. C 126, 11426, 2022; Lukens et al., Chemical Science, 2023; and Itoh et al., Journal of Luminescence, 2009).", "With spin–orbit coupling a gap in r²SCAN+U is usually too narrow, unless the bands are inverted, so it needn't be nearer the real one than the gap without.", "r²SCAN+U can choose the wrong magnetic order, or give one to a crystal that really has none."], "caution": "Some of these results are doubtful; see the notes after them.", "values": {"electron_mass_mₑ": "over 50", "electron_masses_by_direction_mₑ": {"along a": 35, "along b": "over 50", "along c": "over 50"}, "electron_density_of_states_mass_mₑ": 13, "effective_density_of_conduction_states_at_300_K_per_cm3": 1.1e+21, "conduction_bottom_at": "zone-boundary point k = (1, 0, 0)", "distance_to_the_next_conduction_band_of_its_spin_eV": 0.0, "distance_to_the_conduction_bottom_of_the_other_spin_eV": 0.48, "hole_mass_mₑ": 6.9, "hole_masses_by_direction_mₑ": {"along b": 4.4, "along c": 5.6, "along a": 33}, "hole_density_of_states_mass_mₑ": 5.2, "effective_density_of_valence_states_at_300_K_per_cm3": 2.9e+20, "valence_top_at": "Γ", "distance_to_the_next_valence_band_of_its_spin_eV": 0.01, "distance_to_the_valence_top_of_the_other_spin_eV": 0.0}, "structure": {"cell": {"a": 18.478, "b": 9.639, "c": 5.921, "beta": 89.32}, "sites": [["Cs", "2a", 0, 0, 0], ["Cs", "4f", 0.25, 0.25, 0.5], ["U", "2d", 0, 0.5, 0.5], ["I", "4i", 0.2011, 0, 0.988], ["Cl", "4i", 0.3902, 0, 0.2516], ["Cl", "8j", 0.0618, 0.3105, 0.2669]], "relaxed_in": "r²SCAN+U (U = 1 eV on uranium)", "starting_structure": "a calculated one from the Alexandria database"}, "ground_state": {"method": "r²SCAN+U", "program": "dft", "energy_above_hull_meV_per_atom": 98, "magnetic_order": "ferromagnetic", "kind_of_order_is_decided_in_this_method": false}, "notes_on_the_results": {"notes": ["Spin–orbit coupling, which is left out, takes much of r²SCAN+U's gap, so the real masses may be far from these, and even several times lighter.", "Electrons, whose edge lies at the zone-boundary point k = (1, 0, 0): 34.6 mₑ along a, 72 along b and 93 along c, with a harmonic mean of 56. Their density-of-states mass, that of one band with both spins which would hold as many carriers as all their valleys do, is 12.6 mₑ. At the edge's own wavevector, the next band of its spin lies 0.06 eV higher. Among the states within 0.1 eV of the edge, that vertical distance falls to zero. The other spin's edge lies about 0.48 eV higher.", "The gap of these bands, 0.87 eV, is well under HSE06's, 1.69, so their edges may be other states than the real ones, or have other shapes.", "The remaining notes are on the crystal's structure and ground state.", "The magnetic order is undecided, since the lowest states are too close to rank with confidence."], "on_the_method": {"known_error": "We have no test on magnets or on bands as narrow as its electrons' and holes', whose masses depend strongly on the functional and the U, and whose real carriers often hop as small polarons."}}, "run_times": {"this_property": ["r²SCAN+U single point with band energies, 5 runs (12 atoms, 80 k-points, spin-polarised): from 55 s (bands at 37 k-points) to 3.8 min (bands at 320 k-points) on 16 vCPUs (Intel Xeon), summing to 9.5 min.", "BoltzTraP2, band interpolation and Boltzmann transport (12 atoms, 21 bands, 261 irreducible k-points): 7 s on 4 vCPUs (Intel Xeon).", "Together these used 2.5 vCPU-hours."]}}